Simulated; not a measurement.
{"formula": "BaZnF4", "space_group": "Cmc2_1", "property": "surface energy and band edges", "of": {"face": "(1 1 0)", "termination": "F, with Ba at 0.28 Å beneath it as cut"}, "method": {"name": "r²SCAN on a slab, with HSE06 for the band edges that are marked so", "program": "dft", "known_error": "In our tests on ten faces, ionisation energies were on average 0.4 eV off in HSE06 and 0.8 in r²SCAN, and up to 1.1 and 1.7 too low (MgO), and seven faces' affinities 0.3 and 0.4 eV off on average, and up to 0.9 and 1.2; the surface energy is untested."}, "notes": ["The band edges are the crystal's own, and leave out the face's states in the gap.", "The cut breaks 18.2 Ba–F (2.64 to 3.26 Å) and 4.6 Zn–F (2.11 Å) bonds per nm², for the two new faces together.", "The slab is bare and stoichiometric. A learned potential (PET-OMat) chose its cut and starting positions, from which r²SCAN relaxed it, with its middle held. A reconstruction may have been missed.", "The remaining notes are on the crystal's structure and ground state.", "The gap of a halide in r²SCAN is typically 25 to 35% too narrow, by our tests."], "structure": {"cell": {"a": 4.212, "b": 14.497, "c": 5.823}, "sites": [["Ba", "4a", 0, 0.1463, 0], ["Zn", "4a", 0, 0.4122, 0.0375], ["F", "4a", 0, 0.0777, 0.5483], ["F", "4a", 0, 0.3012, 0.2394], ["F", "4a", 0, 0.3312, 0.767], ["F", "4a", 0, 0.4718, 0.3615]], "relaxed_in": "r²SCAN", "starting_structure": "a measured one from the Crystallography Open Database", "slab": {"atoms": 60, "thickness_A": 20.2, "surface_cell": {"a": 5.82, "b": 7.55, "gamma": 90.0}}}, "values": {"surface_energy_J_per_m2": 0.6, "ionisation_energy_eV": 6.37, "electron_affinity_eV": 0.93, "ionisation_energy_hse06_eV": 7.67, "electron_affinity_hse06_eV": 0.52, "gap_at_face_eV": 5.33, "filled_surface_states_above_valence_top_eV": 0.11, "tensile_surface_stress_averaged_over_directions_N_per_m": 0.3, "outer_atoms_move_out_from_slab_middle_A": {"F": -0.19}}, "ground_state": {"method": "r²SCAN", "program": "dft", "energy_above_hull_meV_per_atom": 2, "magnetic_order": "none"}, "notes_on_the_results": {"notes": ["Another cut of this face gives 0.56 J/m²."]}, "run_times": {"this_property": ["The learned potential PET-OMat, first guess at the structure, which DFT may not use (12 atoms): 10 s on 4 vCPUs (AMD EPYC).", "The learned potential PET-OMat, screening and relaxations of candidate slabs, 3 runs (at most 128 atoms): from 48 s (1 face) to 7.8 min (13 faces) on 16 vCPUs (AMD EPYC), summing to 9.7 min.", "r²SCAN relaxation in a fixed cell, 8 runs (cell with vacuum): from 14 s (24 atoms, 12 k-points, 7 steps) to 98 s (96 atoms, 6 k-points, 6 steps) on 16 vCPUs (AMD EPYC), summing to 5.2 min.", "r²SCAN single point, 9 runs: from 12 s (12 atoms, 72 k-points) to 62 s (36 atoms, 20 k-points, cell with vacuum) on 4 vCPUs (AMD EPYC), summing to 4.3 min.", "r²SCAN single point, 6 runs (cell with vacuum): from 17 s (36 atoms, 12 k-points) to 62 s (96 atoms, 8 k-points) on 16 vCPUs (AMD EPYC), summing to 3.5 min.", "r²SCAN single point with band energies, 4 runs (cell with vacuum): from 67 s (36 atoms, 20 k-points, bands at 33 k-points) to 3.4 min (96 atoms, 8 k-points, bands at 18 k-points) on 16 vCPUs (AMD EPYC), summing to 8.4 min.", "r²SCAN single point with band energies, 2 runs (12 atoms, bands at 1 k-point): 9 s (36 k-points) and 12 s (48 k-points) on 4 vCPUs (AMD EPYC).", "HSE06 single point with band energies (12 atoms, 36 k-points, bands at 3 k-points): 14 s on 16 vCPUs (AMD EPYC).", "HSE06 single point, 4 runs (cell with vacuum): from 2.3 min (24 atoms, 9 k-points) to 14 min (60 atoms, 3 k-points) on 16 vCPUs (AMD EPYC), summing to 33 min.", "Together these used 16 vCPU-hours.", "These runs were for 4 cuts of its faces together."]}}